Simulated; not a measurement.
{"formula": "Na2CdF4", "space_group": "Pbam", "property": "effective masses", "method": {"name": "r²SCAN without spin–orbit coupling or phonons, as the bare bands' conductivity masses, averaged over each edge's carriers at 300 K", "program": "The DFT code and BoltzTraP2 26.3.1", "known_error": "We have no test on bands as narrow as its holes', whose masses depend strongly on the functional, and whose real carriers often hop as small polarons, while in our tests the electrons' masses of 12 semiconductors were 8% off HSE06's."}, "notes": ["A carrier's mass is the harmonic mean over directions.", "The distance to the next band is the least at one k-point, among the states within 0.1 eV of the edge.", "Coordinates of k are in the reciprocal axes of the conventional cell.", "The remaining notes are on the crystal's structure and ground state.", "The gap of a halide in r²SCAN is typically 25 to 35% too narrow, by our tests."], "values": {"electron_mass_mₑ": 0.57, "electron_masses_by_direction_mₑ": {"along c": 0.53, "along b": 0.57, "along a": 0.6}, "electron_density_of_states_mass_mₑ": 0.56, "effective_density_of_conduction_states_at_300_K_per_cm3": 1.1e+19, "conduction_bottom_at": "Γ", "distance_to_the_next_conduction_band_eV": 1.24, "hole_mass_mₑ": 6.9, "hole_masses_by_direction_mₑ": {"along b": 4.1, "along c": 7.3, "along a": 17}, "hole_density_of_states_mass_mₑ": 7.0, "effective_density_of_valence_states_at_300_K_per_cm3": 4.6e+20, "valence_top_at": "zone-boundary point k = (0, 0, 0.5)", "distance_to_the_next_valence_band_eV": 0.0}, "structure": {"cell": {"a": 5.715, "b": 9.761, "c": 3.367}, "sites": [["Na", "4g", 0.0652, 0.3187, 0], ["Cd", "2b", 0, 0, 0.5], ["F", "4g", 0.2502, 0.54, 0], ["F", "4h", 0.1512, 0.7924, 0.5]], "relaxed_in": "r²SCAN", "starting_structure": "a calculated one, made by putting other elements into a structure from the Materials Project or the Crystallography Open Database and relaxing it with the learned potential PET-OMat"}, "ground_state": {"method": "r²SCAN", "program": "dft", "energy_above_hull_meV_per_atom": 15, "magnetic_order": "none"}, "run_times": {"this_property": ["r²SCAN single point with band energies, 2 runs (14 atoms, 60 k-points): 8 s (bands at 1 k-point) and 21 s (bands at 60 k-points) on 4 vCPUs (Intel Xeon).", "r²SCAN single point with band energies, 4 runs (14 atoms, 60 k-points): from 5 s (bands at 228 k-points) to 11 s (bands at 320 k-points) on 16 vCPUs, summing to 36 s.", "BoltzTraP2, band interpolation and Boltzmann transport (14 atoms, 5 bands, 537 irreducible k-points): 6 s on 4 vCPUs (Intel Xeon).", "Together these used 12 vCPU-minutes."]}}